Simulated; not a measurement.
{"formula": "MgBe2N2", "space_group": "P-3m1", "property": "surface energy and band edges", "of": {"face": "(1 0 -1 2)", "termination": "half a plane of Mg, with Be at 0.14 Å beneath it as cut"}, "method": {"name": "r²SCAN on a slab, with HSE06 for the band edges that are marked so", "program": "dft", "known_error": "In our tests on ten faces, ionisation energies were on average 0.4 eV off in HSE06 and 0.8 in r²SCAN, and up to 1.1 and 1.7 too low (MgO), and seven faces' affinities 0.3 and 0.4 eV off on average, and up to 0.9 and 1.2; the surface energy is untested."}, "notes": ["The band edges are the crystal's own, and leave out the face's states in the gap.", "The cut leaves half of one plane on each side, and a face that ends in a whole plane can have very different values.", "The cut breaks 23.7 Mg–N (2.20 Å) and 9.5 Be–N (1.76 Å) bonds per nm², for the two new faces together.", "The slab is bare and stoichiometric. A learned potential (PET-OMat) chose its cut and starting positions, from which r²SCAN relaxed it, with its middle held. A reconstruction may have been missed.", "The remaining notes are on the crystal's structure and ground state.", "The gap in r²SCAN is typically 20 to 30% too narrow, by our tests."], "structure": {"cell": {"a": 2.939, "c": 5.06}, "sites": [["Mg", "1a", 0, 0, 0], ["Be", "2d", "1/3", "2/3", 0.3721], ["N", "2d", "1/3", "2/3", 0.7226]], "relaxed_in": "r²SCAN", "starting_structure": "a measured one from the Crystallography Open Database", "slab": {"atoms": 90, "thickness_A": 16.1, "surface_cell": {"a": 5.88, "b": 7.18, "gamma": 90.0}}}, "values": {"surface_energy_J_per_m2": 1.93, "ionisation_energy_eV": 3.59, "electron_affinity_eV": -1.19, "ionisation_energy_hse06_eV": 3.97, "electron_affinity_hse06_eV": -1.43, "gap_at_face_eV": 1.63, "empty_surface_states_below_conduction_bottom_eV": 3.15, "tensile_surface_stress_averaged_over_directions_N_per_m": 1.1, "outer_atoms_move_out_from_slab_middle_A": {"Mg": -0.06}}, "ground_state": {"method": "r²SCAN", "program": "dft", "energy_above_hull_meV_per_atom": 0, "magnetic_order": "none"}, "notes_on_the_results": {"notes": ["Another cut of this face gives 1.83 J/m²."]}, "run_times": {"this_property": ["The learned potential PET-OMat, first guess at the structure, which DFT may not use (5 atoms): 13 s on 4 vCPUs (Intel Xeon).", "The learned potential PET-OMat, screening and relaxations of candidate slabs, 3 runs (at most 128 atoms): from 25 s (1 face) to 2.1 min (12 faces) on 16 vCPUs, summing to 3.1 min.", "r²SCAN relaxation in a fixed cell, 3 runs (cell with vacuum): from 6 s (15 atoms, 36 k-points, 4 steps) to 35 s (30 atoms, 18 k-points, 4 steps) on 4 vCPUs, summing to 53 s.", "r²SCAN relaxation in a fixed cell, 5 runs (cell with vacuum): from 9 s (30 atoms, 18 k-points, 4 steps) to 19 s (90 atoms, 9 k-points, 5 steps) on 16 vCPUs (AMD EPYC), summing to 65 s.", "r²SCAN single point, 12 runs: from 3 s (5 atoms, 245 k-points) to 25 s (60 atoms, 6 k-points, cell with vacuum) on 4 vCPUs, summing to 2.0 min.", "r²SCAN single point, 4 runs (cell with vacuum): from 7 s (45 atoms, 21 k-points) to 15 s (90 atoms, 12 k-points) on 16 vCPUs (AMD EPYC), summing to 50 s.", "r²SCAN single point with band energies, 3 runs (cell with vacuum): from 15 s (45 atoms, 21 k-points, bands at 34 k-points) to 48 s (90 atoms, 12 k-points, bands at 29 k-points) on 16 vCPUs (AMD EPYC), summing to 92 s.", "r²SCAN single point with band energies, 2 runs: 4 s (5 atoms, 196 k-points, bands at 1 k-point) and 9 s (20 atoms, 49 k-points, bands at 26 k-points, cell with vacuum) on 4 vCPUs (AMD EPYC).", "HSE06 single point with band energies (5 atoms, 196 k-points, bands at 1 k-point): 9 s on 16 vCPUs (AMD EPYC).", "HSE06 single point, 4 runs (cell with vacuum): from 8 s (15 atoms, 25 k-points) to 37 s (60 atoms, 6 k-points) on 16 vCPUs (AMD EPYC), summing to 85 s.", "Together these used 2.4 vCPU-hours.", "These runs were for 4 cuts of its faces together."]}}